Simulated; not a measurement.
{"formula": "ScNbO4", "space_group": "C2/m", "property": "barrier to an ion's migration", "of": {"ion": "Sc", "charge": 3, "mechanism": "vacancy", "path": "the easiest"}, "method": {"name": "HSE06 in a supercell, on paths from nudged elastic bands in the learned potential PET-MAD", "program": "The DFT code, with UPET 0.3.1 and ASE 3.30 for the paths", "known_error": "In our tests on 21 barriers of charged defects in insulators, nearly all of them vacancies, HSE06 missed the measured one by 0.16 eV on average and was too low in 17, where r²SCAN missed by 0.13 eV; none of those had a charge of over 2, for which supercells err more."}, "notes": ["The barrier is the least energy, above the lowest form of one isolated vacancy, at which the hops that were found join into an endless path. The energy to make the vacancy, its binding to other defects, and zero-point motion are left out.", "The potential's own figures and the size corrections come from structures that the learned potential PET-MAD relaxed and DFT didn't. The potential was trained on r²SCAN, and has no notion of charge.", "Each energy has its own size correction, for the strain between the defect and its periodic copies, which the potential finds in a cell of 288 atoms. By a sum over point charges, the charge's interaction with its copies makes the barrier too high by about 1.2 eV divided by the static permittivity, which wasn't calculated.", "HSE06 samples the supercell's whole zone with one special k-point.", "The search follows a limited number of forms and hops, and can miss a lower path.", "Fixed settings of the search for hops, unless a run says otherwise: BFGS relaxes the defect's forms to 0.015 eV/Å or for 150 steps, whichever comes first. Each hop is first relaxed halfway along, in up to 5 of the roomiest ways past the atoms in between. Only hops that may bear on a barrier, and a few more, get a band, by one of those ways. Another way gets one only if its middle lies below that band's top, so a lower way can be missed. A band starts with 5 to 9 images between its ends, and has springs of 1 eV/Å² and the improved tangent. FIRE moves it to 0.3 eV/Å or for 25 steps, and then, with its top image climbing and looser limits for the others, to 0.04 eV/Å or for 80 steps. A band that passes a resting place is split there. A top image that hasn't settled is then moved on its own, by BFGS. A hop is given up if its ends relax to other places, if over 0.12 eV/Å is left on its top image, or if an atom jumps over 2.2 Å between images. In a larger cell BFGS relaxes each form and saddle to 0.01 eV/Å or for 110 steps, with a saddle kept from moving along its unstable mode, or along its band if none is found. It counts as lost there if its fastest atom's distance to one of its 4 nearest neighbours changes by over 0.3 Å. Any band still running 120 minutes into the search is stopped, and so is any relaxation at 180 minutes.", "Fixed settings of the denser bands in PET-MAD: up to 12 hops that still have no saddle, and may decide the easiest path or the barrier that was asked for, get such bands from two starts, and keep the lower. Those have 7 to 35 images between their ends, whatever number the run has set, and springs of 5 eV/Å². FIRE moves them whole for up to 250 steps, and only then do their top images climb, by BFGS. They are given up 220 minutes into the search, and in this potential the search's other two limits on time are 180 minutes longer than usual.", "Fixed settings of DFT's correction of a hop: it takes up to 10 quasi-Newton steps, which start from the potential's force constants and move no atom over 0.2 Å. They end once the next is predicted to change the energy by under 0.02 eV, or 0.06 after the last that is allowed, and that change is added. A saddle whose first forces reach 0.15 eV/Å (rms) is also tested by a step off it, if any step is left. HSE06 takes its own such steps after the semilocal functional's, from that one's geometry and force constants wherever it has settled the cell.", "The remaining notes are on the crystal's structure and ground state.", "In a wide-gap oxide of Ti, V, Nb, Ta, Mo or W, the gap in r²SCAN is typically 0 to 15% below the measured edge of absorption, by our tests."], "structure": {"cell": {"a": 12.87, "b": 3.901, "c": 6.855, "beta": 107.11}, "sites": [["Sc", "4i", 0.1982, 0, 0.3022], ["Nb", "4i", 0.1015, 0, 0.7195], ["O", "4i", 0.0517, 0, 0.3658], ["O", "4i", 0.1358, 0, 0.9945], ["O", "4i", 0.25, 0, 0.6445], ["O", "4i", 0.3698, 0, 0.3013]], "relaxed_in": "r²SCAN", "starting_structure": "a calculated one from the Open Quantum Materials Database"}, "values": {"barrier_eV": 1.83, "path_crosses_the_crystal": "along b", "hops_calculated_in_DFT": [{"between": "two Sc sites", "length_Å": 3.9, "direction": "along b", "saddle_above_the_lowest_form_eV": 1.83}], "neighbours_of_the_moving_ion": {"at_the_limiting_saddle": "3 O at 1.89 to 1.96 Å", "nearest_other_atom_there": "O at 3.05 Å", "nearest_O_there_had_they_not_moved": "1.70 to 1.97 Å", "nearest_O_when_it_is_on_its_lattice_site": "6 at 2.02 to 2.24 Å"}, "size_correction_in_the_barrier_eV": -0.11, "by_the_learned_potential_alone": {"barrier_eV": 1.73, "energies_along_the_limiting_hop_without_size_correction_eV": [0.02, 0.68, 1.83, 1.31, 0.65, 0.42, 0.65, 1.31, 1.85, 0.7, 0.02], "limiting_hop_bows_by_Å": 1.2}}, "ground_state": {"method": "r²SCAN", "program": "dft", "energy_above_hull_meV_per_atom": 21, "magnetic_order": "none"}, "notes_on_the_results": {"notes": ["The supercell has 72 atoms and repeats every 9.8 Å, with the crystal's lattice held. The vacancy is made by removing Sc³⁺, against a uniform background charge, so no polaron goes with it. A real vacancy may take a lower charge than that. The lattice is r²SCAN's, and HSE06's own could give another barrier. The potential has no notion of charge, so its own energies may be those of another charge.", "In the potential, and before any correction for the cell's size, the limiting hop has a resting place on the way, 1.43 eV below the saddle.", "For comparison, r²SCAN by the DFT code puts the limiting saddle 1.83 eV above the same form of the vacancy, with the same correction for the cell's size, where HSE06 has 1.83.", "On the vacancy as r²SCAN had relaxed it, HSE06 found forces of 0.31 eV/Å (rms), and took 1 step, which moved atoms by up to 0.04 Å. On the saddle as r²SCAN had relaxed it, HSE06 found forces of 0.31 eV/Å (rms), and took 1 step, which moved atoms by up to 0.11 Å.", "Of 4 candidate hops, the potential has a finished band for each. With no correction for the cell's size, it has the limiting hop's top at 1.85 eV. The lowest hops that this calculation left to the potential are one of 3.29 Å, with its top at 2.37 eV; one of 5.55 Å in the ac plane, at 2.87 eV; one of 5.10 Å, at 3.02 eV.", "HSE06's barrier was sought only for the easiest path. In the semilocal functional, the easiest path takes 1.83 eV, and joining hops into one network in all three directions takes 2.82 eV, by a calculation that rests partly on structures which only the potential relaxed.", "In the supercell the potential has 1.85 eV for the saddle that limits its own easiest path, and on the same structures, with no atom moved, a second potential, PET-OMat, has 1.85 eV.", "The remaining notes are on the crystal's structure and ground state.", "The crystal lies 21 meV per atom above another structure of this formula, one from the Materials Project in space group P2/c."]}, "run_times": {"this_property": ["HSE06 single point, 6 runs: from 8 s (12 atoms, 30 k-points) to 52 s (71 atoms, 1 k-point, charged cell) on 16 vCPUs (AMD EPYC), summing to 3.6 min.", "r²SCAN single point, 6 runs: from 5 s (12 atoms, 30 k-points) to 21 s (71 atoms, 1 k-point, charged cell) on 4 vCPUs (AMD EPYC), summing to 1.7 min.", "The learned potential PET-MAD, relaxations and nudged elastic bands for a vacancy's hops, then single points of the smaller cell in PET-OMat (71 atoms, at least 4 paths, minima and saddles relaxed again with 287 atoms): 25 min on 16 vCPUs (AMD EPYC).", "The learned potential PET-MAD, finite-difference Hessian to precondition DFT's steps, 2 runs (71 atoms): 98 s to 1.7 min each on 4 vCPUs (AMD EPYC).", "Together these used 7.9 vCPU-hours."]}}